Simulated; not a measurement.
{"formula": "RbCrF6", "space_group": "R-3", "property": "refractive index and optical absorption", "method": {"name": "r²SCAN+U by independent particles, moved to HSE06's gap, without excitons, local fields, phonons or spin–orbit coupling", "program": "dft", "known_error": "We have no test on magnets, and in our tests on 54 other crystals with direct gaps over 1.2 eV, it missed the refractive index measured below the gap by 3% on average."}, "notes": ["The onsets share the error of HSE06's gap. In our tests on 44 magnetic insulators of 3d metals, HSE06 missed the measured gap, mostly an edge of absorption, by 0.7 eV on average, and was usually too wide.", "The remaining notes are on the crystal's structure and ground state.", "In our tests on five chlorides and bromides, the gap in r²SCAN with a U was up to 1.5 eV too narrow. We have tested no fluoride, whose gap may be several eV too narrow.", "r²SCAN+U can choose the wrong magnetic order, or give one to a crystal that really has none."], "caution": "Some of these results are doubtful; see the notes after them.", "values": {"refractive_index_at_long_wavelengths": 1.67, "electronic_permittivity": 2.79, "refractive_index_at_589_nm": 1.72, "refractive_index_at_589_nm_by_polarisation": {"across c": 1.71, "along c": 1.72}, "birefringence_at_long_wavelengths": 0.008, "birefringence_at_589_nm": 0.01, "abbe_number": 18, "onset_of_direct_absorption_at_1_per_μm_eV": 2.94, "onset_above_band_gap_eV": 0.11, "onset_of_direct_absorption_at_10_per_μm_eV": 4.52, "direct_absorption_at_589_nm_per_μm": 0, "efficiency_of_an_ideal_solar_cell_0.5_μm_thick_by_direct_absorption_percent": 2.6}, "structure": {"cell": {"a": 7.46, "c": 7.44}, "sites": [["Rb", "3a", 0, 0, 0], ["Cr", "3b", 0, 0, 0.5], ["F", "18f", 0.0591, 0.2165, 0.6371]], "relaxed_in": "r²SCAN+U (U = 1 eV on Cr)", "starting_structure": "a calculated one from the Materials Project"}, "ground_state": {"method": "r²SCAN+U", "program": "dft", "energy_above_hull_meV_per_atom": 0, "magnetic_order": "ferromagnetic", "kind_of_order_is_decided_in_this_method": false}, "notes_on_the_results": {"notes": ["Every transition is moved up by 2.00 eV, which makes the least direct gap 2.85 eV, as in HSE06. That is also its band gap, to within 0.02 eV.", "The transition across r²SCAN+U's least direct gap, at Γ, is forbidden or nearly so: its Kane energy 2|p|²/m is under 0.01 eV. No transition at that point up to 3.0 eV higher has a mean Kane energy of 1 eV.", "The polarisations' onsets lie close together: their spread, from where one reaches 1 per μm to where all do, is 0.01 eV.", "Up to 10 eV, the mean ε₂, smoothed, has 5 peaks, of which the lowest in energy and the most prominent are 3.9 at 5.1 eV, 2.2 at 7.3 eV, 3.0 at 8.6 eV and 4.1 at 9.6 eV.", "Sunlight (AM1.5G) offers 2.9 mA/cm² above the band gap of 2.83 eV, of which a film 500 nm thick on a mirror, with no reflection at its front, absorbs 1.1. With only the radiative loss of a perfect absorber with that gap, a film's efficiency would be 2.6%. That is as uncertain as the absorption near the edge.", "The shift exceeds the gap that it corrects, so the strength of the absorption near the edge is uncertain. Where that absorption is strong, the index is uncertain too, even at long wavelengths. In a magnet one shift for all transitions is crude, and those within an ion's own shell, which colour many such crystals, are missing.", "The remaining notes are on the crystal's structure and ground state.", "The magnetic order is undecided, since the lowest states are too close to rank with confidence."]}, "run_times": {"this_property": ["HSE06 single point with band energies (8 atoms, 81 k-points, bands at 4 k-points, spin-polarised): 25 s on 16 vCPUs (AMD EPYC).", "r²SCAN+U single point with independent-particle optics, 2 runs (8 atoms, 432 k-points, spin-polarised): 34 s (1 k-point for the optics, 17 empty bands) and 13 min (31 empty bands) on 4 vCPUs (AMD EPYC).", "Together these used 62 vCPU-minutes."]}}